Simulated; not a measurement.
{"formula": "TiNi6Zn3", "space_group": "P2_1/m", "property": "orbital make-up of the electronic states", "method": {"name": "r²SCAN, with Löwdin's projections of the states", "program": "our DFT code", "known_error": "In our tests on 61 crystals, our DFT code and VASP agreed within 0.05 eV on a centre and 1 point on a share nine times in ten, but another choice of orbitals often changes a share by 10 to 60% of itself, and typically moves a centre by 0.1 eV, or by 0.3 for an early metal's d and 0.7 for a metal's p."}, "notes": ["Our DFT code projects the states on free atoms' orbitals, made orthogonal by Löwdin's method, and our own script averages over energy, so counts and shares are approximate.", "A shell's centre is the mean energy of the middle 80% of its filled states, over all its element's atoms, and its marks are the means around their 10% and 90% points. Its count includes its share of the bonds, so a formally empty shell has one too.", "In our tests against measurement (in arXiv:1505.05245 and arXiv:2007.11150), r²SCAN put the d states of Zn and Cd 1.6 to 3.2 eV too high.", "Energies are from the Fermi level, and states are counted down to −12 eV, or −17 for Ti 3d and Zn 3d. A shell may have gaps between its marks, so its centre is a mean and needn't be a level. Weight in a distant band can pull a mark far out, and the centre too.", "Densities of states are of both spins, and are converged to about 5%, except beside narrow peaks and in dips. Those at the Fermi level are averaged over about 0.1 eV, so beside a steep edge they take in its tail.", "The rest of the states lies in shells that aren't named, such as most elements' outer s, or in no orbital, as between the atoms. Most metals' empty p shells aren't projected on, so their neighbours' counts and shares take in part of that weight."], "values": {"filled_shells": {"Ti 3d": {"electrons_per_atom": 3.0, "centre_eV": -2.62, "lower_mark_eV": -4.2, "upper_mark_eV": -0.7}, "Ni 3d": {"electrons_per_atom": 9.0, "centre_eV": -1.93, "lower_mark_eV": -3.5, "upper_mark_eV": -0.7}, "Zn 3d": {"electrons_per_atom": 10.0, "centre_eV": -7.42, "lower_mark_eV": -7.9, "upper_mark_eV": -6.7}}, "states_at_the_fermi_level_per_eV_per_atom": 0.45, "mean_states_per_eV_per_atom_in_ranges_from_the_fermi_level": {"−1.5 to 0 eV": 1.53, "−0.3 to 0 eV": 0.6, "0 to 0.3 eV": 0.45, "0 to 1.5 eV": 0.52}, "shares_at_the_fermi_level_percent": {"Ni 3d": 61, "Ti 3d": 14, "Zn 3d": 1, "the rest": 25}, "states_at_the_fermi_level_per_eV_per_atom_of_its_element": {"Ti 3d": 0.62, "Ni 3d": 0.46, "Zn 3d": 0.011}}, "structure": {"cell": {"a": 7.7, "b": 3.694, "c": 8.175, "beta": 94.25}, "sites": [["Ti", "2e", 0.0604, 0.25, 0.3791], ["Ni", "2e", 0.1478, 0.25, 0.7035], ["Ni", "2e", 0.3592, 0.25, 0.3014], ["Ni", "2e", 0.5481, 0.25, 0.8983], ["Ni", "2e", 0.7505, 0.25, 0.4967], ["Ni", "2e", 0.8469, 0.25, 0.794], ["Ni", "2e", 0.9489, 0.25, 0.0916], ["Zn", "2e", 0.2486, 0.25, 0.0118], ["Zn", "2e", 0.448, 0.25, 0.6016], ["Zn", "2e", 0.6545, 0.25, 0.194]], "relaxed_in": "r²SCAN", "starting_structure": "a calculated one from the Alexandria database"}, "ground_state": {"method": "r²SCAN", "program": "our DFT code", "energy_above_hull_meV_per_atom": 60, "magnetic_order": "none"}, "notes_on_the_results": {"notes": ["Within 1.5 eV of the Fermi level the density of states, per eV and atom and averaged over about 0.1 eV, is highest (2.67) at −1.25 eV. Within 1.5 eV of the Fermi level it is lowest (0.37) at the upper end of that range."]}, "run_times": {"this_property": ["Our DFT code, r²SCAN single point with density of states (20 atoms, 250 k-points, 1,296-point k-mesh for the density of states): 4.8 min on 16 vCPUs (Intel Xeon)."]}}